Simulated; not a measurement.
{"formula": "C8H8OS2", "space_group": "P2_1", "property": "band gap", "method": {"name": "HSE06, without phonons or spin–orbit coupling, but for the values that name the coupling", "program": "dft", "known_error": "In our tests on crystals of molecules or rare-gas atoms, HSE06's gap was 2 to 4.6 eV narrower than our G₀W₀'s and 3.8 narrower than one measured band gap, though 0.3 above one edge of absorption."}, "notes": ["Coordinates of k are in the reciprocal axes of the conventional cell."], "structure": {"cell": {"a": 7.531, "b": 4.576, "c": 11.511, "beta": 103.52}, "sites": [["C", "2a", -0.0024, 0, 0.218], ["C", "2a", 0.0454, 0.0874, 0.337], ["C", "2a", 0.0866, 0.1202, 0.1361], ["C", "2a", 0.1799, 0.2975, 0.3738], ["C", "2a", 0.2224, 0.33, 0.1726], ["C", "2a", 0.2677, 0.4221, 0.2919], ["C", "2a", 0.326, 0.4568, 0.0895], ["C", "2a", 0.4165, 0.6388, 0.3294], ["H", "2a", 0.023, 0.4916, 0.5992], ["H", "2a", 0.0522, 0.0503, 0.0433], ["H", "2a", 0.1071, 0.3349, 0.81], ["H", "2a", 0.2168, 0.3706, 0.4659], ["H", "2a", 0.2876, 0.3608, 0.0004], ["H", "2a", 0.3098, 0.6938, 0.0815], ["H", "2a", 0.4049, 0.8333, 0.2731], ["H", "2a", 0.4341, 0.7061, 0.4224], ["O", "2a", 0.3538, 0.6957, 0.6069], ["S", "2a", 0.3613, 0.9737, 0.6744], ["S", "2a", 0.4267, 0.884, 0.8625]], "relaxed_in": "r²SCAN+rVV10", "starting_structure": "a measured one from the Crystallography Open Database"}, "values": {"band_gap_eV": 4.5, "gap_type": "indirect", "valence_top_at": "zone-boundary point k = (0.5, 0.5, −0.5)", "conduction_bottom_at": "zone-boundary point k = (0.5, 0, 0)", "least_direct_gap_eV": 4.82, "least_direct_gap_at": "zone-boundary point k = (0.5, 0.5, −0.5)", "band_gap_with_spin_orbit_eV": 4.5}, "ground_state": {"method": "r²SCAN+rVV10", "program": "dft", "energy_above_hull_meV_per_atom": 175, "band_gap_eV": 3.68, "magnetic_order": "none"}, "notes_on_the_results": {"notes": ["Spin–orbit coupling doesn't change the gap in r²SCAN on this structure, and so is taken not to change HSE06's.", "The remaining notes are on the crystal's structure and ground state.", "Its volume ends 6% smaller than in the measured structure from which it began. The calculation leaves out thermal and zero-point expansion."]}, "run_times": {"this_property": ["HSE06 single point with band energies (38 atoms, 18 k-points, bands at 7 k-points): 68 s on 16 vCPUs (Intel Xeon).", "r²SCAN single point (38 atoms, 24 k-points): 19 s on 4 vCPUs (Intel Xeon).", "r²SCAN single point (38 atoms, 100 k-points): 31 s on 16 vCPUs (Intel Xeon).", "r²SCAN single point with band energies, 2 runs (38 atoms, 24 k-points): 23 s (bands at 70 k-points) and 31 s (bands at 41 k-points) on 16 vCPUs.", "r²SCAN+SOC single point with band energies (38 atoms, 24 k-points, with a search for the band edges over many further k-points): 1.9 min on 16 vCPUs (Intel Xeon).", "Together these used 73 vCPU-minutes.", "Of these, the runs added for a study of the band edges with spin–orbit coupling (methods run: r²SCAN, r²SCAN+SOC) used 55 vCPU-minutes.", "A calculation may also rest on runs that weren't added for it."]}}